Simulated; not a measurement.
{"case": "In in place of Ge at the interface of NiGe(101) on Ge(111)", "method": "The results below are calculated by density functional theory, and not measured. Each follows the name of its functional. The learned potential PET-MAD relaxed 247 starting structures. From its lowest and displacements of the best, r²SCAN in our DFT code (PAW, 500 eV, Gaussian smearing of 0.1 eV) relaxed 28 to 0.02 eV/Å on a shifted 3×3 k-mesh, and gave the listed sites' values on 6×5. The slab has a dipole correction. Its two ends are held, at the distance that PET-MAD's relaxation or else the clean cell gave, unless r²SCAN's stress across it was over 0.3 GPa and so reset that. HSE06, also in our DFT code, ran on the whole cell at r²SCAN's structures. Its value is its difference from r²SCAN on 2×2, added to r²SCAN's. Taking that on 2×2 with another shift instead moves the energies and shifts that are given by up to 0.08 eV. For 2 of HSE06's sites our DFT code warned that a state with a gap or unpaired electrons might lie lower, which wasn't pursued. Band edges are the bulk crystal's in the same functional, placed in the cell by the potential at its atoms. For the lower density, only each region's lowest site, and any undistorted rival of a distorted one, were relaxed again by r²SCAN in a wider cell, with spin where they had it and values on 3×3. The meshes leave a change of under about 0.03 eV between the densities unresolved. A site has spin only where a moment is given. Nothing has spin–orbit coupling.", "check_against_measurements": "This method failed its check against measurements: r²SCAN missed 14 segregation and partition energies at silicides and germanides by 0.46 eV (root mean square), against 0.28 eV for guessing zero, though nearly all of those rest on one study each and about half weren't at equilibrium. Its shifts at the lowest site missed 22 measured changes in the effective barrier, mostly at unknown densities of dopant, by 0.26 eV, against 0.29 eV for guessing no change, and had the right sign for only 11 of the 15 that were 0.1 eV or more. No measurement tested the segregation energy from the semiconductor's interior, which site is lowest, the barriers themselves, or any value in HSE06 or at the lower density.", "numerical_checks": "In 24 cases at contacts, r²SCAN single points in VASP came within 0.08 eV of our DFT code's for one segregation energy each and any shift, and a finer k-mesh moved those by up to 0.04 eV. A longer search found no lower site for that energy but for a form of Se in Si that only a dense sheet can take. A slab thinner by a fifth moved four dopants' energies at one contact by up to 0.07 eV from the semiconductor's interior and 0.13 eV from the metal's.", "limits": "This is one ordered interface at 0 K, with one dopant atom in each cell. It has no steps, dislocations, vacancies, clusters or second phases, which can dominate a real sample, and nothing tests whether so much of the dopant would dissolve.", "interface": "Calculated figures here are r²SCAN's, unless another method is named. NiGe (MnP type, space group Pnma, with a = 5.31, b = 3.45 and c = 5.80 Å before straining) is laid with its (101) face on Ge(111), and its [1 0 −1] direction along the semiconductor's [1 0 −1]. The semiconductor has r²SCAN's own lattice, and the contact is strained to fit it, by +2.0% along that direction and +0.7% across it. That leaves it under a mean tension of 2.8 GPa, which a relaxed film lacks. That stress lowers a dopant's energy inside the contact by about 0.09 eV for each 5 Å³ that it adds, and does the opposite for one that shrinks the crystal. This orientation was picked because it fits a small cell, and needn't be the one in which a real film grows. The Ge ends in a plane of 4 Ge. The next plane has 4 Ge, and the one over it 4 Ni and 2 Ge. At the interface, 3 Ge lie off the contact's own sites, and are counted with it. The bonds from the semiconductor to the contact, up to 1.2 times the sum of the covalent radii, are 4 Ge–Ge of 2.43 to 2.53 Å. The slab has 30 Å of the semiconductor under 16 Å of the contact. The contact's far face is held on the strained crystal's sites, and is bare. Hydrogen closes every bond of the semiconductor's far face. The learned potential PET-MAD searched over where each crystal ends and how the two lie, with single atoms of Ni and Ge added or removed, and r²SCAN relaxed 10 of its lowest structures. The lowest of those was taken. Short anneals with that potential then found no lower arrangement of the same atoms, and in r²SCAN another is only 0.17 eV higher. The search may have missed a lower structure, and kept only abrupt ones, so any mixing or further reaction of the two crystals is left out. The structure wasn't compared with a measured one.", "definitions": "The segregation energy is that of the cell with In on the lowest site found at the interface, less that with it on the lowest found in one side's interior, both in place of Ge. It is negative where the dopant prefers the interface, which reaches from about 4.8 Å under the boundary to 3.7 Å over it. The boundary is the height at which Ge, below, meets NiGe. The energies in sites count from that lowest site at the interface. Every cell is neutral and has one dopant, so in an interior too the dopants form a sheet. Its carriers can pass to the other side, 1 to 2 nm away, so that reference isn't a bulk crystal's at a set Fermi level. The shift is the doped cell's barrier for electrons less the clean cell's, from the electrostatic potential at the deep atoms of each side, so that it includes any band bending in the first 1 to 2 nm. The barrier for holes changes by as much the other way. A barrier lies between the Fermi level and a band edge of bulk Ge, and is negative where the Fermi level is in that band. In was also tried in place of Ni or as an interstitial, with DFT only where the potential put that near the lowest. Sites that replace different atoms are compared at the chemical potentials that the crystals Ge and NiGe set.", "warnings": ["HSE06 had a coarse k-mesh here, on which other contacts' shifts were up to about 0.1 eV off.", "Some of these results are doubtful; see the notes after them."], "dopant_density_in_1e14_per_cm2": 1.79, "segregation_energy_eV": {"from the interior of Ge": {"r2SCAN": -1.13, "HSE06": -1.3}, "from the interior of NiGe": {"r2SCAN": -0.7, "HSE06": -0.65}}, "electron_barrier_shift_eV": {"r2SCAN": 0.08, "HSE06": 0.11}, "lowest_site_at_the_interface": {"relaxed_in": "r2SCAN", "place": "the first atomic layer of NiGe", "sort": "in place of Ge", "height_over_the_boundary_A": 1.2, "neighbours": "3 Ge at 2.60 to 2.84 Å and 3 Ni at 2.74 to 2.83 Å", "replaces_atom": 79}, "partition_energy_eV": {"inside NiGe less inside Ge": {"r2SCAN": -0.44, "HSE06": -0.65}}, "barriers_eV": {"r2SCAN": {"clean": {"for electrons": 0.25, "for holes": 0.11}, "doped": {"for electrons": 0.33, "for holes": 0.03}}, "HSE06": {"clean": {"for electrons": 0.46, "for holes": 0.29}, "doped": {"for electrons": 0.57, "for holes": 0.18}}}, "at_a_lower_density_in_r2SCAN": {"dopant_density_in_1e14_per_cm2": 0.9, "segregation_energy_eV": {"from the interior of Ge": -1.08, "from the interior of NiGe": -0.72}, "electron_barrier_shift_eV": 0.04, "neighbours_at_the_interface": "4 Ge at 2.60 to 3.09 Å and 3 Ni at 2.76 to 2.82 Å"}, "sites": [{"relaxed_in": "r2SCAN", "place": "the interior of Ge", "sort": "in place of Ge", "height_over_the_boundary_A": -15.2, "neighbours": "4 Ge at 2.56 to 2.58 Å", "replaces_atom": 33, "counts_as_the_interface": false, "energy_eV": {"r2SCAN": 1.13, "HSE06": 1.3}, "raises_the_upper_ends_levels_against_the_lowers_by_eV": {"r2SCAN": -0.25}}, {"relaxed_in": "r2SCAN", "place": "the sixth atomic layer of Ge", "sort": "in place of Ge", "height_over_the_boundary_A": -8.6, "neighbours": "4 Ge at 2.57 to 2.58 Å", "replaces_atom": 61, "counts_as_the_interface": false, "energy_eV": {"r2SCAN": 1.08}, "raises_the_upper_ends_levels_against_the_lowers_by_eV": {"r2SCAN": -0.18}}, {"relaxed_in": "r2SCAN", "place": "the third atomic layer of Ge", "sort": "in place of Ge", "height_over_the_boundary_A": -4.3, "neighbours": "4 Ge at 2.58 to 2.62 Å", "replaces_atom": 64, "counts_as_the_interface": true, "energy_eV": {"r2SCAN": 0.87, "HSE06": 0.98}, "electron_barrier_shift_eV": {"r2SCAN": 0.16, "HSE06": 0.35}}, {"relaxed_in": "r2SCAN", "place": "the first atomic layer of Ge", "sort": "in place of Ge", "height_over_the_boundary_A": -1.1, "neighbours": "4 Ge at 2.57 to 2.62 Å", "replaces_atom": 78, "counts_as_the_interface": true, "energy_eV": {"r2SCAN": 0.72}, "electron_barrier_shift_eV": {"r2SCAN": 0.14}}, {"relaxed_in": "r2SCAN", "place": "the first atomic layer of NiGe", "sort": "in place of Ge", "height_over_the_boundary_A": 1.0, "neighbours": "4 Ge at 2.58 to 3.10 Å and 3 Ni at 2.70 to 3.10 Å", "replaces_atom": 85, "counts_as_the_interface": true, "energy_eV": {"r2SCAN": 0.04, "HSE06": 0.02}, "electron_barrier_shift_eV": {"r2SCAN": 0.09, "HSE06": 0.11}}, {"relaxed_in": "r2SCAN", "place": "the first atomic layer of NiGe", "sort": "in place of Ge", "height_over_the_boundary_A": 1.2, "neighbours": "3 Ge at 2.60 to 2.84 Å and 3 Ni at 2.74 to 2.83 Å", "replaces_atom": 79, "counts_as_the_interface": true, "energy_eV": {"r2SCAN": 0.0, "HSE06": 0.0}, "electron_barrier_shift_eV": {"r2SCAN": 0.08, "HSE06": 0.11}}, {"relaxed_in": "r2SCAN", "place": "the second atomic layer of NiGe", "sort": "in place of Ge", "height_over_the_boundary_A": 2.5, "neighbours": "4 Ni at 2.48 to 2.77 Å and 1 Ge at 2.63 Å", "replaces_atom": 94, "counts_as_the_interface": true, "energy_eV": {"r2SCAN": 0.31}, "electron_barrier_shift_eV": {"r2SCAN": -0.02}}, {"relaxed_in": "r2SCAN", "place": "the third atomic layer of NiGe", "sort": "in place of Ge", "height_over_the_boundary_A": 2.8, "neighbours": "5 Ni at 2.60 to 2.83 Å and 4 Ge at 3.00 to 3.06 Å", "replaces_atom": 105, "moved_off_that_site_A": 0.5, "largest_move_of_another_atom_A": 0.8, "counts_as_the_interface": true, "energy_eV": {"r2SCAN": 0.35}, "electron_barrier_shift_eV": {"r2SCAN": 0.12}}, {"relaxed_in": "r2SCAN", "place": "the interior of NiGe", "sort": "in place of Ge", "height_over_the_boundary_A": 7.3, "neighbours": "6 Ni at 2.53 to 2.68 Å and 2 Ge at 2.94 Å", "replaces_atom": 98, "counts_as_the_interface": false, "energy_eV": {"r2SCAN": 0.7, "HSE06": 0.65}}, {"relaxed_in": "r2SCAN", "place": "the interior of NiGe", "sort": "in place of Ge", "height_over_the_boundary_A": 8.1, "neighbours": "6 Ni at 2.51 to 2.69 Å and 2 Ge at 2.93 Å", "replaces_atom": 136, "counts_as_the_interface": false, "energy_eV": {"r2SCAN": 0.71}}], "change_in_an_electrons_potential_energy": {"about": "In r²SCAN, with the dopant on that lowest site: the median over the other atoms in slices of 4 Å, against the deep atoms of Ge.", "height_over_the_boundary_A": [-30, -26, -21, -18, -15, -10, -6, -2, 2, 6, 10, 14, 17], "eV": [0.0, 0.0, 0.0, 0.0, 0.0, 0.01, 0.01, 0.0, -0.02, -0.05, -0.08, -0.08, -0.08]}, "structures": {"about": "Cartesian positions in Å, both relaxed in r²SCAN. The doped one has the lowest site at the interface, and began from PET-MAD's relaxed structure. Atoms count from 1.", "cell": [[0.0, 6.9508, 0.0], [-8.0261, 0.0, 0.0], [0.0, 0.0, 62.732]], "boundary_z": 39.51, "held_atoms": [1, 2, 7, 8, 13, 14, 19, 20, 25, 26, 27, 28, 125, 126, 127, 128, 129, 130, 131, 132, 145, 146, 147, 148, 149, 150, 151, 152], "clean": ["Ge -0.006 2.322 8.041", "Ge -6.026 3.480 8.822", "Ge -6.026 3.482 11.270", "Ge -4.020 4.640 12.090", "Ge -4.020 4.641 14.545", "Ge -2.014 5.799 15.365", "Ge -2.013 5.797 8.042", "Ge -0.006 0.005 8.822", "Ge -0.007 0.007 11.270", "Ge -6.026 1.164 12.090", "Ge -6.027 1.165 14.545", "Ge -4.020 2.323 15.365", "Ge -4.019 2.322 8.041", "Ge -2.013 3.480 8.822", "Ge -2.013 3.482 11.270", "Ge -0.007 4.640 12.090", "Ge -0.007 4.641 14.545", "Ge -6.027 5.799 15.365", "Ge -6.026 5.797 8.043", "Ge -4.019 0.005 8.822", "Ge -4.020 0.007 11.270", "Ge -2.013 1.164 12.090", "Ge -2.014 1.165 14.545", "Ge -0.007 2.323 15.365", "H -0.006 2.323 6.500", "H -2.013 5.798 6.501", "H -4.019 2.323 6.500", "H -6.025 5.798 6.502", "Ge -2.014 5.800 17.823", "Ge -0.008 0.007 18.643", "Ge -0.009 0.008 21.101", "Ge -6.028 1.166 21.921", "Ge -6.029 1.167 24.379", "Ge -4.024 2.325 25.202", "Ge -4.026 2.326 27.661", "Ge -2.019 3.484 28.479", "Ge -2.022 3.485 30.938", "Ge -0.024 4.648 31.765", "Ge -0.035 4.649 34.227", "Ge -6.049 5.809 35.017", "Ge -4.021 2.324 17.822", "Ge -2.015 3.482 18.642", "Ge -2.015 3.483 21.100", "Ge -0.008 4.640 21.918", "Ge -0.008 4.641 24.375", "Ge -6.029 5.799 25.196", "Ge -6.030 5.801 27.653", "Ge -4.020 6.952 28.466", "Ge -4.017 6.949 30.920", "Ge -2.023 1.163 31.747", "Ge -2.025 1.165 34.204", "Ge -8.017 2.300 34.956", "Ge -6.027 5.800 17.823", "Ge -4.021 0.007 18.643", "Ge -4.021 0.008 21.102", "Ge -2.015 1.166 21.922", "Ge -2.016 1.168 24.381", "Ge -0.009 2.325 25.202", "Ge -0.009 2.327 27.662", "Ge -6.031 3.489 28.486", "Ge -6.033 3.493 30.948", "Ge -4.021 4.641 31.777", "Ge -4.027 4.644 34.248", "Ge -2.035 5.823 35.089", "Ge -0.008 2.324 17.822", "Ge -6.027 3.482 18.642", "Ge -6.027 3.483 21.099", "Ge -4.021 4.640 21.920", "Ge -4.022 4.642 24.378", "Ge -2.013 5.799 25.195", "Ge -2.012 5.799 27.651", "Ge -0.009 0.008 28.477", "Ge -0.008 0.012 30.936", "Ge -6.013 1.166 31.733", "Ge -6.000 1.164 34.180", "Ge -4.014 2.322 35.071", "Ge -6.078 5.811 37.467", "Ge -4.112 6.954 38.382", "Ge -7.964 0.063 40.927", "Ge -7.977 2.307 37.386", "Ge -6.030 3.505 38.293", "Ge -6.641 3.555 40.667", "Ge -2.027 5.845 37.581", "Ge -8.029 0.047 38.395", "Ge -4.671 0.061 40.806", "Ge -4.017 2.326 37.555", "Ge -1.082 3.547 40.487", "Ni -2.275 0.048 42.205", "Ni -6.304 1.597 42.041", "Ni -5.006 1.842 44.483", "Ni -0.967 0.069 44.593", "Ge -3.334 0.061 44.388", "Ge -0.701 1.762 42.848", "Ge -3.906 1.905 42.314", "Ge -6.565 0.069 43.839", "Ni -6.703 0.063 46.106", "Ni -2.711 1.747 46.065", "Ge -5.125 1.802 46.818", "Ge -0.359 1.810 46.152", "Ni -2.264 3.545 42.375", "Ni -6.302 5.488 42.055", "Ni -5.013 5.233 44.486", "Ni -0.892 3.533 44.528", "Ge -3.278 3.539 44.563", "Ge -0.687 5.313 42.870", "Ge -3.919 5.167 42.320", "Ge -6.562 3.535 43.627", "Ni -6.707 3.538 46.000", "Ni -2.712 5.328 46.067", "Ge -5.127 5.274 46.819", "Ge -0.361 5.267 46.146", "Ge -1.939 3.469 38.216", "Ni -1.386 1.806 48.410", "Ni -5.403 0.063 48.461", "Ge -7.751 0.062 48.330", "Ge -2.991 0.062 47.696", "Ni -3.100 0.062 49.995", "Ni -7.123 1.804 49.917", "Ni -5.828 1.801 52.296", "Ni -1.772 0.061 52.331", "Ge -4.134 0.062 52.246", "Ge -1.509 1.803 50.728", "Ge -4.775 1.804 50.064", "Ge -7.402 0.062 51.544", "Ni -7.453 0.061 53.860", "Ni -3.458 1.799 53.819", "Ni -2.141 1.799 56.191", "Ni -6.135 0.061 56.232", "Ge -0.462 0.061 56.109", "Ge -5.868 1.799 54.613", "Ge -1.105 1.799 53.941", "Ge -3.726 0.061 55.438", "Ni -1.385 5.270 48.410", "Ni -5.388 3.538 48.443", "Ge -7.731 3.538 48.306", "Ge -2.971 3.538 47.657", "Ni -3.096 3.537 49.983", "Ni -7.122 5.270 49.917", "Ni -5.828 5.273 52.295", "Ni -1.773 3.537 52.336", "Ge -4.132 3.537 52.239", "Ge -1.509 5.271 50.727", "Ge -4.775 5.271 50.064", "Ge -7.409 3.537 51.545", "Ni -7.453 3.537 53.860", "Ni -3.458 5.274 53.819", "Ni -2.141 5.274 56.191", "Ni -6.135 3.537 56.232", "Ge -0.462 3.537 56.109", "Ge -5.868 5.274 54.613", "Ge -1.105 5.274 53.941", "Ge -3.726 3.537 55.438"], "doped": ["Ge -0.006 2.322 7.881", "Ge -6.026 3.480 8.662", "Ge -6.031 3.482 11.111", "Ge -4.025 4.640 11.931", "Ge -4.030 4.641 14.388", "Ge -2.024 5.799 15.209", "Ge -2.013 5.797 7.882", "Ge -0.006 0.005 8.662", "Ge -0.011 0.007 11.111", "Ge -6.032 1.164 11.932", "Ge -6.036 1.166 14.388", "Ge -4.030 2.323 15.209", "Ge -4.019 2.322 7.881", "Ge -2.012 3.480 8.662", "Ge -2.018 3.482 11.111", "Ge -0.012 4.640 11.931", "Ge -0.017 4.641 14.388", "Ge -6.037 5.799 15.209", "Ge -6.026 5.797 7.882", "Ge -4.019 0.005 8.662", "Ge -4.024 0.007 11.111", "Ge -2.019 1.164 11.932", "Ge -2.023 1.166 14.388", "Ge -0.017 2.323 15.209", "H -0.006 2.323 6.340", "H -2.013 5.798 6.341", "H -4.019 2.323 6.340", "H -6.025 5.798 6.341", "Ge -2.028 5.800 17.667", "Ge -0.023 0.007 18.488", "Ge -0.027 0.009 20.947", "Ge -6.047 1.166 21.768", "Ge -6.052 1.168 24.227", "Ge -4.048 2.326 25.051", "Ge -4.054 2.327 27.511", "Ge -2.045 3.483 28.327", "Ge -2.051 3.483 30.785", "Ge -0.057 4.656 31.612", "Ge -0.072 4.664 34.072", "Ge -6.069 5.800 34.861", "Ge -4.035 2.324 17.667", "Ge -2.029 3.482 18.488", "Ge -2.034 3.484 20.947", "Ge -0.027 4.642 21.766", "Ge -0.031 4.643 24.224", "Ge -6.053 5.801 25.047", "Ge -6.058 5.803 27.506", "Ge -4.048 6.955 28.322", "Ge -4.050 6.951 30.779", "Ge -2.057 1.166 31.611", "Ge -2.064 1.168 34.074", "Ge -8.055 2.325 34.806", "Ge -6.042 5.800 17.667", "Ge -4.036 0.007 18.488", "Ge -4.040 0.009 20.947", "Ge -2.035 1.167 21.769", "Ge -2.040 1.168 24.229", "Ge -0.033 2.326 25.047", "Ge -0.038 2.328 27.506", "Ge -6.061 3.488 28.333", "Ge -6.069 3.492 30.795", "Ge -4.054 4.635 31.614", "Ge -4.065 4.629 34.078", "Ge -2.093 5.813 34.933", "Ge -0.022 2.325 17.667", "Ge -6.042 3.482 18.488", "Ge -6.046 3.484 20.947", "Ge -4.041 4.642 21.769", "Ge -4.045 4.643 24.229", "Ge -2.037 5.800 25.047", "Ge -2.040 5.801 27.505", "Ge -0.037 0.013 28.331", "Ge -0.040 0.019 30.791", "Ge -6.045 1.169 31.597", "Ge -6.035 1.168 34.051", "Ge -4.051 2.323 34.953", "Ge -6.099 5.801 37.306", "Ge -4.167 6.958 38.303", "In -7.946 0.069 40.686", "Ge -8.020 2.343 37.229", "Ge -6.077 3.511 38.198", "Ge -6.670 3.555 40.599", "Ge -2.105 5.836 37.421", "Ge -8.083 0.049 38.086", "Ge -4.761 0.057 40.770", "Ge -4.059 2.331 37.455", "Ge -1.128 3.552 40.426", "Ni -2.291 0.043 42.237", "Ni -6.242 1.697 42.084", "Ni -4.988 1.826 44.492", "Ni -0.964 0.069 44.600", "Ge -3.325 0.059 44.404", "Ge -0.679 1.751 42.821", "Ge -3.879 1.897 42.298", "Ge -6.561 0.069 43.793", "Ni -6.686 0.062 46.083", "Ni -2.702 1.759 46.064", "Ge -5.114 1.800 46.817", "Ge -0.348 1.809 46.144", "Ni -2.244 3.549 42.365", "Ni -6.247 5.390 42.095", "Ni -4.998 5.247 44.498", "Ni -0.871 3.529 44.508", "Ge -3.267 3.538 44.539", "Ge -0.655 5.322 42.842", "Ge -3.897 5.175 42.314", "Ge -6.530 3.535 43.652", "Ni -6.697 3.537 46.008", "Ni -2.704 5.315 46.069", "Ge -5.116 5.275 46.820", "Ge -0.350 5.266 46.136", "Ge -1.975 3.475 38.126", "Ni -1.377 1.803 48.408", "Ni -5.397 0.062 48.463", "Ge -7.740 0.061 48.311", "Ge -2.983 0.062 47.691", "Ni -3.093 0.062 49.994", "Ni -7.118 1.800 49.916", "Ni -5.825 1.800 52.295", "Ni -1.770 0.061 52.331", "Ge -4.131 0.062 52.248", "Ge -1.503 1.802 50.727", "Ge -4.769 1.804 50.063", "Ge -7.400 0.061 51.544", "Ni -7.453 0.061 53.860", "Ni -3.458 1.799 53.819", "Ni -2.141 1.799 56.191", "Ni -6.135 0.061 56.232", "Ge -0.462 0.061 56.109", "Ge -5.868 1.799 54.613", "Ge -1.105 1.799 53.941", "Ge -3.726 0.061 55.438", "Ni -1.376 5.271 48.408", "Ni -5.382 3.537 48.443", "Ge -7.724 3.537 48.305", "Ge -2.966 3.537 47.661", "Ni -3.088 3.537 49.985", "Ni -7.117 5.273 49.915", "Ni -5.825 5.274 52.295", "Ni -1.769 3.537 52.335", "Ge -4.128 3.537 52.238", "Ge -1.503 5.272 50.726", "Ge -4.769 5.270 50.062", "Ge -7.403 3.537 51.544", "Ni -7.453 3.537 53.860", "Ni -3.458 5.274 53.819", "Ni -2.141 5.274 56.191", "Ni -6.135 3.537 56.232", "Ge -0.462 3.537 56.109", "Ge -5.868 5.274 54.613", "Ge -1.105 5.274 53.941", "Ge -3.726 3.537 55.438"]}, "notes_on_the_results": {"warnings": ["In r²SCAN the Fermi level of the doped cell lies at or past a band edge of Ge. Carriers then limit the shift, which depends on the method's gap and the slab's thickness."]}, "run_times": ["r²SCAN relaxation in our DFT code, 35 runs (152 to 153 atoms): 485 to 1,578 s each on 16 vCPUs (AMD EPYC, Intel Xeon).", "search of the dopant's sites with the learned potential PET-MAD (152 atoms): 635 s on 16 vCPUs (AMD EPYC).", "r²SCAN single point in our DFT code, 14 runs (2 to 152 atoms): 5 to 219 s each on 16 vCPUs (AMD EPYC).", "r²SCAN single point in our DFT code, 18 runs (152 to 304 atoms): 239 to 2,007 s each on 32 vCPUs (AMD EPYC).", "HSE06 single point in our DFT code, 12 runs (152 atoms): 239 to 471 s each on 32 vCPUs (AMD EPYC).", "r²SCAN relaxation in our DFT code, 4 runs (304 atoms): 597 to 1,134 s each on 32 vCPUs (AMD EPYC).", "r²SCAN band edges of a bulk crystal in our DFT code, 2 runs (2 atoms): 6 to 7 s each on 16 vCPUs (AMD EPYC).", "HSE06 band edges of a bulk crystal in our DFT code (2 atoms): 9 s on 16 vCPUs (AMD EPYC)."]}